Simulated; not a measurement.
{"material": "amorphous SiO₂/largely crystalline HfO₂ with an oxide layer of 50% Al and 50% Ta, at 10.9×10¹⁴ cations/cm²", "family": "thinner and thicker dipole layers between amorphous silica and largely crystalline hafnia", "design": {"dopant": "Ta", "codopant": "Al", "share": 50, "cations": 12}, "added_cations_1e14_per_cm2": {"Al": 5.44, "Ta": 5.44}, "method": "Learned potentials made this structure. NEP89 quenched the two films, and PET-MAD relaxed them, and then, with every mass set to 25 u, melted the middle of the stack at 5000 K, held it at 3200 K for 4.5 ps, cooled it to 1400 K in 9 ps and then to 100 K, and relaxed it. r²SCAN at 500 eV (PAW, Γ point, dipole correction) then relaxed it for up to 12 steps, towards 0.12 eV/Å. Atoms tagged 0 stayed where the potentials put them, and those tagged 2 moved as one body. The undoped stacks' and crystalline oxides' values were calculated beforehand in the DFT code, with the same PAW files. A threshold shift is the vacuum step of a blank, which is the same stack with a layer of HfO₂, less this stack's. The blank's layer has as many cations as this one. What HSE06 adds to the blank is taken from a blank with eight. No cell was tested for whether bonds still join the silica to the hafnia.", "check_against_measurements": "At this dose the method failed its check. With La, Al and Y, mean shifts from the blank were 0.37 V off, where predicting no shift gives 0.29, though the three came out in the measured order. From the stack with no layer, which wasn't the check's zero, they were 0.20 V off. The measured values were interpolated or scaled from other doses, and the other elements and quantities are unchecked at this one. Measured with Al alone, in other stacks: +40 mV for each 10¹⁴/cm² (Suarez-Segovia et al., IEEE Electron Device Letters), and +0.12 V for 0.56 nm of its oxide (Zheng et al., IEEE Transactions on Electron Devices, 2022). Measured with Ta alone, in other stacks: about +0.1 V from a cap of unknown dose (Sato et al., VLSI Symposium 2008).", "limits": "There is no silicon channel, gate metal or fixed charge, and the layer was put at the interface by hand. The potentials have no explicit long-range electrostatics. PET-MAD's energies favour large dipoles more than r²SCAN's do, so it probably exaggerates differences between layers. The slab's free faces can set its gap. The melt's height is fixed by an assumed volume for each oxide, which the added thickness mostly repeats.", "note": "This is one small glass. Its step scatters from glass to glass by 0.6 to 1.2 V, depending on the layer, so only the mean of many is a prediction. A state's shares are as the DFT code divides it among the atoms, and another division would give other shares.", "zero_of_the_shifts": "The blank only adds HfO₂ to HfO₂, which should shift nothing, yet its vacuum step lies 0.41 ± 0.05 V from that of the stack with no layer, for an unknown cause. So the zero of these shifts is unsure by about that much, and those from the blank were mostly more negative than the measured ones.", "threshold_shift_of_all_cells_V": {"mean": 0.024, "standard_error": 0.073, "cells": 128, "mean_from_the_stack_with_no_layer": 0.434}, "r2SCAN": {"vacuum_step_hafnia_less_silica_eV": -2.575, "slab_gap_eV": 3.256, "highest_filled_state_shares": {"O": 0.95, "Si": 0.02, "Hf": 0.0, "Al": 0.03, "Ta": 0.0}, "lowest_empty_state_shares": {"O": 0.35, "Si": 0.0, "Hf": 0.1, "Al": 0.01, "Ta": 0.53}, "threshold_shift_V": 1.518, "largest_force_left_eV_per_angstrom": 0.105, "dopants": {"Al": {"effective_coordination_number": 4.46, "oxygen_bond_angstrom": 1.804, "share_of_its_oxygens_on_Si": 0.16, "share_of_its_oxygens_on_Hf": 0.56}, "Ta": {"effective_coordination_number": 4.7, "oxygen_bond_angstrom": 1.931, "share_of_its_oxygens_on_Si": 0.26, "share_of_its_oxygens_on_Hf": 0.44}}, "Si_O_Si_bridges": 43, "oxygens_on_one_Si": 10, "O_O_bonds": 0}, "structure_from_the_learned_potentials": {"cell_angstrom": [10.5, 10.5, 30.0], "elements": "O Si O O Si O O O Si O O O Si Si O O Si O O Si Si Si O O O O O O O Si Si O O Si O Si Si O Si O O O O O O O Si O O Si O Si O Si O Si O O O Si O O O Si O O Si Si O O O O O O Hf O O Hf O Hf O Hf O O Hf O O O O O O Hf O O Hf Hf O O Hf O Hf O O O O O O Hf Hf Hf O Hf O Hf Hf O Hf O O O O Hf O O O Hf Hf O O Hf O O O Hf O O Hf O O O Hf O O O O Al Ta O Al O O Al O Al O O O Al O O O Ta Ta O Ta O O O O Ta O O O O O Ta Al O O O", "tags": "111010011110011110000000011011011100110100001000111110100110100100001011222122221211212122112121111122112111112221121122112212211222121112221221111111111111111111111111111111111111", "positions_angstrom": [[0.311, 8.451, 12.313], [0.588, 8.804, 10.77], [5.95, 6.126, 8.943], [5.727, 4.44, 7.139], [5.899, 8.435, 10.845], [9.86, 3.636, 5.739], [4.069, 10.345, 7.478], [7.391, 8.029, 10.265], [1.928, 0.987, 10.664], [6.895, 3.844, 9.497], [5.635, 7.715, 12.293], [3.89, 1.062, 5.135], [5.192, 7.603, 5.923], [5.936, 1.108, 10.75], [1.216, 7.579, 9.938], [0.72, 5.048, 9.957], [1.52, 6.21, 9.158], [2.062, 2.992, 5.488], [9.553, 6.292, 5.897], [6.739, 4.906, 8.296], [4.602, 10.347, 5.932], [10.162, 10.208, 6.365], [0.714, 2.523, 7.675], [4.682, 3.587, 5.051], [3.867, 2.398, 7.394], [7.724, 6.976, 13.655], [3.076, 1.236, 9.567], [0.279, 1.008, 5.568], [8.879, 2.25, 8.838], [8.483, 8.64, 9.217], [3.622, 2.554, 5.774], [3.136, 5.938, 9.106], [2.759, 6.342, 15.696], [6.237, 7.579, 13.782], [6.201, 0.14, 6.1], [4.479, 6.776, 8.767], [1.66, 2.899, 13.121], [0.527, 1.581, 10.114], [4.22, 1.172, 8.42], [5.313, 6.706, 14.821], [7.399, 4.626, 5.163], [4.439, 8.884, 5.225], [8.222, 4.952, 7.61], [5.248, 6.187, 5.128], [5.642, 1.235, 9.136], [1.017, 6.368, 7.604], [5.783, 4.693, 5.546], [9.318, 7.638, 8.233], [0.821, 2.415, 14.448], [10.331, 4.752, 11.304], [4.862, 1.91, 11.575], [4.349, 6.09, 15.985], [1.749, 9.901, 10.755], [8.778, 4.847, 6.063], [5.921, 10.022, 11.117], [7.301, 9.563, 6.603], [8.658, 9.953, 5.824], [2.027, 1.628, 12.134], [3.103, 3.42, 13.522], [10.303, 7.266, 6.988], [7.432, 1.718, 10.96], [10.142, 0.188, 7.919], [4.367, 7.405, 7.293], [8.079, 2.908, 10.081], [7.586, 9.566, 8.205], [0.325, 8.695, 6.334], [10.347, 1.604, 8.686], [0.586, 2.57, 6.06], [9.08, 3.809, 10.951], [6.732, 8.081, 6.2], [9.648, 9.282, 10.155], [4.679, 7.997, 9.86], [8.818, 9.467, 22.935], [5.319, 6.744, 23.134], [1.82, 8.218, 24.52], [5.135, 0.222, 19.226], [3.561, 1.823, 24.943], [0.065, 0.382, 23.413], [5.312, 4.215, 22.937], [0.066, 5.631, 23.42], [8.499, 2.317, 19.932], [5.321, 8.218, 24.524], [1.008, 7.757, 20.619], [3.413, 5.453, 21.284], [7.067, 0.38, 23.421], [7.069, 8.024, 21.288], [7.064, 1.82, 24.949], [5.826, 2.507, 20.056], [0.069, 9.514, 24.887], [1.817, 6.744, 23.132], [7.023, 0.1, 21.209], [7.076, 1.281, 18.844], [1.815, 1.494, 23.128], [5.687, 3.104, 13.953], [8.813, 2.967, 24.524], [1.98, 9.398, 20.663], [3.664, 0.175, 21.275], [6.373, 8.476, 19.01], [3.61, 0.373, 17.578], [4.19, 4.455, 18.882], [1.813, 2.966, 24.521], [7.072, 9.514, 24.897], [2.017, 0.714, 16.428], [4.206, 0.751, 14.097], [3.568, 7.074, 24.943], [5.4, 6.219, 19.983], [9.087, 7.724, 19.684], [9.003, 3.932, 20.916], [8.406, 4.736, 17.19], [3.474, 6.371, 19.258], [0.065, 1.819, 24.945], [3.566, 5.631, 23.419], [8.818, 6.745, 23.133], [5.173, 4.304, 20.765], [1.903, 3.875, 20.918], [8.816, 1.497, 23.131], [0.203, 6.417, 19.398], [1.733, 5.042, 19.346], [3.571, 9.516, 24.895], [0.07, 7.072, 24.948], [0.272, 2.71, 20.765], [8.676, 9.336, 20.823], [5.324, 9.465, 22.939], [5.317, 1.493, 23.135], [0.041, 5.297, 21.279], [8.82, 8.218, 24.521], [7.066, 5.63, 23.422], [7.178, 5.016, 21.228], [8.855, 5.097, 19.273], [3.566, 0.38, 23.418], [7.056, 4.262, 24.898], [1.823, 9.465, 22.934], [0.36, 1.421, 18.222], [5.313, 2.968, 24.523], [7.072, 10.278, 17.302], [0.077, 0.01, 21.09], [5.427, 9.235, 20.777], [8.807, 4.217, 22.94], [7.07, 7.07, 24.949], [1.813, 4.215, 22.938], [7.321, 6.622, 19.741], [0.058, 4.262, 24.894], [3.562, 4.265, 24.895], [3.248, 1.986, 18.792], [6.342, 9.044, 14.537], [4.336, 2.22, 13.181], [1.065, 7.01, 16.378], [8.088, 8.348, 16.339], [4.259, 1.575, 20.215], [4.795, 9.586, 16.497], [4.768, 2.017, 16.797], [5.383, 10.463, 14.964], [3.692, 8.227, 20.3], [0.738, 10.339, 17.366], [0.672, 8.782, 16.519], [9.799, 0.495, 16.207], [0.758, 3.999, 12.374], [10.048, 1.327, 19.784], [8.788, 0.046, 19.237], [1.874, 7.131, 18.156], [7.385, 4.457, 15.524], [9.559, 7.465, 13.344], [6.17, 3.048, 15.675], [9.869, 3.547, 16.62], [8.297, 10.136, 15.558], [2.025, 9.923, 18.698], [10.16, 6.116, 17.322], [7.291, 2.889, 17.563], [7.199, 6.426, 17.689], [0.778, 2.396, 16.336], [4.643, 6.995, 17.349], [4.706, 4.492, 16.27], [0.083, 6.738, 14.69], [9.036, 9.273, 14.056], [6.916, 1.054, 15.145], [6.368, 8.353, 17.161], [3.749, 3.357, 17.576], [3.6, 2.887, 21.229], [2.154, 3.495, 16.814], [9.743, 6.099, 11.994]]}, "structure_after_r2SCAN": {"cell_angstrom": [10.5, 10.5, 30.0], "elements": "O Si O O Si O O O Si O O O Si Si O O Si O O Si Si Si O O O O O O O Si Si O O Si O Si Si O Si O O O O O O O Si O O Si O Si O Si O Si O O O Si O O O Si O O Si Si O O O O O O Hf O O Hf O Hf O Hf O O Hf O O O O O O Hf O O Hf Hf O O Hf O Hf O O O O O O Hf Hf Hf O Hf O Hf Hf O Hf O O O O Hf O O O Hf Hf O O Hf O O O Hf O O Hf O O O Hf O O O O Al Ta O Al O O Al O Al O O O Al O O O Ta Ta O Ta O O O O Ta O O O O O Ta Al O O O", "tags": "111010011110011110000000011011011100110100001000111110100110100100001011222122221211212122112121111122112111112221121122112212211222121112221221111111111111111111111111111111111111", "positions_angstrom": [[0.494, 8.435, 12.255], [0.627, 8.765, 10.684], [5.954, 6.131, 8.929], [5.727, 4.44, 7.139], [5.957, 8.385, 10.845], [9.86, 3.636, 5.739], [4.069, 10.345, 7.478], [7.421, 7.967, 10.232], [1.949, 0.934, 10.626], [6.926, 3.869, 9.525], [5.803, 7.678, 12.324], [3.89, 1.062, 5.135], [5.192, 7.603, 5.923], [6.004, 1.063, 10.714], [1.19, 7.488, 9.917], [0.803, 4.934, 9.921], [1.54, 6.141, 9.129], [2.062, 2.992, 5.488], [9.553, 6.292, 5.897], [6.739, 4.906, 8.296], [4.602, 10.347, 5.932], [10.162, 10.208, 6.365], [0.714, 2.523, 7.675], [4.682, 3.587, 5.051], [3.867, 2.398, 7.394], [8.044, 6.965, 13.554], [3.109, 1.276, 9.582], [0.279, 1.008, 5.568], [8.895, 2.274, 8.833], [8.49, 8.633, 9.203], [3.622, 2.554, 5.774], [3.156, 5.91, 9.088], [3.225, 6.261, 15.676], [6.572, 7.58, 13.737], [6.201, 0.14, 6.1], [4.479, 6.776, 8.767], [1.849, 2.738, 13.09], [0.546, 1.565, 10.115], [4.22, 1.172, 8.42], [5.782, 6.707, 14.896], [7.399, 4.626, 5.163], [4.439, 8.884, 5.225], [8.222, 4.952, 7.61], [5.248, 6.187, 5.128], [5.657, 1.223, 9.12], [1.017, 6.368, 7.604], [5.783, 4.693, 5.546], [9.318, 7.638, 8.233], [1.095, 2.307, 14.488], [10.484, 4.615, 11.3], [4.963, 1.848, 11.597], [4.802, 6.018, 16.004], [1.79, 9.846, 10.558], [8.778, 4.847, 6.063], [6.003, 9.979, 11.078], [7.301, 9.563, 6.603], [8.658, 9.953, 5.824], [2.085, 1.425, 12.148], [3.293, 3.281, 13.462], [10.303, 7.266, 6.988], [7.489, 1.698, 10.936], [10.142, 0.188, 7.919], [4.367, 7.405, 7.293], [8.114, 2.926, 10.088], [7.586, 9.566, 8.205], [0.325, 8.695, 6.334], [10.347, 1.604, 8.686], [0.586, 2.57, 6.06], [9.138, 3.793, 10.982], [6.732, 8.081, 6.2], [9.657, 9.252, 10.167], [4.69, 7.953, 9.915], [9.367, 9.346, 22.936], [5.867, 6.623, 23.135], [2.368, 8.097, 24.521], [5.638, 0.123, 19.224], [4.109, 1.702, 24.944], [0.614, 0.261, 23.414], [5.86, 4.094, 22.938], [0.614, 5.51, 23.422], [9.02, 2.206, 19.952], [5.869, 8.097, 24.525], [1.526, 7.658, 20.604], [3.944, 5.333, 21.296], [7.615, 0.259, 23.422], [7.599, 7.92, 21.285], [7.613, 1.699, 24.95], [6.347, 2.394, 20.079], [0.617, 9.392, 24.888], [2.365, 6.623, 23.133], [7.558, -0.008, 21.204], [7.587, 1.194, 18.854], [2.364, 1.373, 23.129], [5.977, 3.083, 13.953], [9.361, 2.846, 24.526], [2.512, 9.282, 20.668], [4.205, 0.069, 21.283], [6.886, 8.377, 19.019], [4.085, 0.299, 17.577], [4.707, 4.352, 18.892], [2.362, 2.845, 24.522], [7.62, 9.393, 24.898], [2.474, 0.606, 16.439], [4.579, 0.728, 14.199], [4.117, 6.953, 24.944], [5.919, 6.111, 19.994], [9.608, 7.603, 19.686], [9.541, 3.834, 20.912], [8.863, 4.608, 17.192], [3.978, 6.274, 19.266], [0.614, 1.698, 24.946], [4.115, 5.51, 23.42], [9.366, 6.623, 23.134], [5.704, 4.199, 20.764], [2.44, 3.753, 20.917], [9.364, 1.376, 23.132], [0.719, 6.303, 19.38], [2.258, 4.93, 19.355], [4.119, 9.395, 24.896], [0.618, 6.95, 24.949], [0.8, 2.601, 20.775], [9.212, 9.218, 20.819], [5.872, 9.344, 22.94], [5.865, 1.372, 23.136], [0.579, 5.184, 21.278], [9.368, 8.097, 24.522], [7.614, 5.508, 23.423], [7.714, 4.914, 21.242], [9.361, 4.985, 19.271], [4.114, 0.259, 23.419], [7.605, 4.141, 24.899], [2.371, 9.344, 22.935], [0.872, 1.322, 18.25], [5.861, 2.847, 24.524], [7.544, 10.197, 17.304], [0.606, -0.087, 21.106], [5.957, 9.133, 20.776], [9.356, 4.096, 22.941], [7.619, 6.949, 24.95], [2.362, 4.094, 22.939], [7.835, 6.516, 19.741], [0.607, 4.141, 24.895], [4.11, 4.144, 24.896], [3.75, 1.898, 18.811], [6.743, 9.057, 14.425], [4.609, 2.168, 13.233], [1.52, 6.914, 16.36], [8.476, 8.256, 16.282], [4.78, 1.47, 20.217], [5.272, 9.49, 16.507], [5.243, 1.94, 16.803], [5.803, 10.413, 14.969], [4.216, 8.121, 20.314], [1.205, 10.235, 17.397], [1.131, 8.679, 16.576], [10.249, 0.382, 16.266], [0.916, 3.794, 12.318], [10.561, 1.219, 19.808], [9.321, -0.076, 19.238], [2.362, 7.009, 18.15], [7.893, 4.303, 15.489], [9.904, 7.384, 13.354], [6.612, 2.951, 15.619], [10.352, 3.418, 16.766], [8.73, 10.086, 15.574], [2.538, 9.831, 18.715], [10.64, 6.005, 17.318], [7.74, 2.821, 17.602], [7.669, 6.326, 17.692], [1.255, 2.289, 16.367], [5.092, 6.889, 17.394], [5.175, 4.43, 16.278], [0.488, 6.708, 14.703], [9.439, 9.219, 14.101], [7.335, 1.024, 15.15], [6.815, 8.243, 17.174], [4.24, 3.274, 17.579], [4.136, 2.77, 21.248], [2.653, 3.384, 16.792], [10.066, 5.979, 12.074]]}, "run_times": ["melt and quench of 2 cells with the learned potential PET-MAD, 64 runs (180 atoms): 3,320 to 6,117 s each on 4 vCPUs (AMD EPYC, Intel Xeon).", "r²SCAN relaxation, 128 runs (180 atoms): 128 to 906 s each on 16 vCPUs (AMD EPYC, Intel Xeon).", "HSE06 single point, 4 runs (180 atoms): 454 to 671 s each on 16 vCPUs (AMD EPYC)."]}